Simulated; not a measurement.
{"formula": "Ru5PtGa6", "space_group": "Immm", "property": "relaxed structure and formation energy", "method": {"name": "r²SCAN", "program": "dft", "known_error": "On alloys and other crystals with few anions or none in our tests, it missed measured formation enthalpies by 0.05 eV per atom and volumes by 1.5% on average. Its competing phases and elements may have used any of our builds. Put on one zero, their energies agreed within 0.13 meV per atom in nine of ten, but about one magnetic run in fifty ended in another state."}, "notes": ["A learned potential took the relaxation's first steps, and DFT finished it. No distortion of lower symmetry was looked for, except any that an order of spins or orbitals brings, so the crystal may be unstable against one.", "The values with spin–orbit coupling rest on a further run, with no atom moved. All the others leave it out.", "The hull is built from a list of measured and predicted phases of these elements, in the same method. Most of those were relaxed by a learned potential and then loosely by DFT, which in a few left the potential's cell as it was.", "In our tests the cohesive energies of 22 transition metals missed by 0.4 eV per atom on average, and a compound carries its elements' errors in proportion.", "The states at the Fermi level are averaged over about 0.1 eV.", "A label such as Ru1 counts that element's sites, in the structure's order.", "The formation energy is relative to hcp Ru, fcc Pt and α-Ga.", "Our list of phases has no other structure of this formula, so none was compared."], "structure": {"cell": {"a": 4.252, "b": 6.019, "c": 12.764}, "sites": [["Ru", "2a", 0, 0, 0], ["Ru", "4i", 0, 0, 0.341], ["Ru", "4j", 0.5, 0, 0.1693], ["Pt", "2d", 0.5, 0, 0.5], ["Ga", "4h", 0, 0.2625, 0.5], ["Ga", "8l", 0, 0.2436, 0.1705]], "relaxed_in": "r²SCAN", "before_relaxation": {"source": "a calculated one from the Alexandria database", "space_group": "Immm", "cell": {"a": 4.297, "b": 6.085, "c": 12.896}, "sites": [["Ru", "2a", 0, 0, 0], ["Ru", "4i", 0, 0, 0.3411], ["Ru", "4j", 0.5, 0, 0.1696], ["Pt", "2d", 0.5, 0, 0.5], ["Ga", "4h", 0, 0.2623, 0.5], ["Ga", "8l", 0, 0.2437, 0.1702]]}}, "values": {"formation_energy_eV_per_atom": -0.419, "energy_above_hull_meV_per_atom": 0, "cohesive_energy_eV_per_atom": 4.94, "band_gap_eV": 0.0, "states_at_fermi_level_per_eV_per_atom": 0.5, "unenhanced_sommerfeld_coefficient_mJ_per_K2_per_mol_of_atoms": 1.18, "density_g_per_cm3": 11.38, "volume_Å3_per_atom": 13.61, "magnetic_order": "none", "formation_energy_with_spin_orbit_eV_per_atom": -0.412, "band_gap_with_spin_orbit_eV": 0.0, "states_at_fermi_level_with_spin_orbit_per_eV_per_atom": 0.5, "dimensions_of_bonding": 3, "is_polar": false, "nearest_neighbours_Å": {"Ru–Ga": 2.56, "Pt–Ga": 2.65}, "neighbours": {"Ru1": "8 Ga (4 at 2.56 and 4 at 2.62 Å), 2 Pt at 3.01 Å and 4 Ru at 3.03 Å", "Ru2": "8 Ga (2 at 2.57, 2 at 2.62 and 4 at 2.63 Å), 2 Pt at 2.94 Å and 4 Ru (2 at 3.01 and 2 at 3.05 Å)", "Ru3": "8 Ga (2 at 2.56, 4 at 2.58 and 2 at 2.59 Å) and 6 Ru (2 at 3.01, 2 at 3.03 and 2 at 3.05 Å)", "Pt": "8 Ga (4 at 2.65 and 4 at 2.67 Å) and 6 Ru (4 at 2.94 and 2 at 3.01 Å)", "Ga1": "6 Ru (2 at 2.56, 2 at 2.57 and 2 at 2.59 Å), 2 Pt at 2.65 Å and 5 Ga (1 at 2.86 and 4 at 3.04 Å)", "Ga2": "7 Ru at 2.56 to 2.63 Å, 1 Pt at 2.67 Å and 6 Ga at 2.93 to 3.09 Å"}, "lowest_mixture_of_other_formulas": [{"formula": "Ru3PtGa4", "space_group": "R-3m", "share_of_atoms": 0.667, "formation_energy_eV_per_atom": -0.463, "structure_is_by_analogy": true}, {"formula": "RuGa2", "space_group": "Fddd", "share_of_atoms": 0.25, "formation_energy_eV_per_atom": -0.439, "structure_is_from": "the Materials Project"}, {"formula": "Ru", "share_of_atoms": 0.083}], "energy_above_that_mixture_meV_per_atom": 0}, "notes_on_the_results": {"notes": ["The relaxed crystal is itself among the listed phases, one from Alexandria.", "No lower state came from starting with parallel spins."]}, "run_times": {"relaxation_and_ground_state": ["The learned potential PET-MAD, first guess at the structure, which DFT may not use (12 atoms): 13 s on 4 vCPUs (AMD EPYC).", "r²SCAN single point, 5 runs (12 atoms): from 12 s (192 k-points, light settings) to 30 s (540 k-points) on 4 vCPUs (AMD EPYC), summing to 1.7 min.", "r²SCAN relaxation (12 atoms, 240 k-points, 4 steps): 11 s on 16 vCPUs (AMD EPYC).", "r²SCAN single point with band energies (12 atoms, 243 k-points, bands at 210 k-points): 14 s on 16 vCPUs (AMD EPYC).", "r²SCAN single point with density of states (12 atoms, 135 k-points, 1,080-point k-mesh for the density of states): 14 s on 16 vCPUs (AMD EPYC).", "r²SCAN+SOC single point with density of states (12 atoms, 135 k-points, 1,080-point k-mesh for the density of states): 38 s on 16 vCPUs (AMD EPYC).", "Together these used 28 vCPU-minutes."]}}